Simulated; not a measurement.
{"formula": "SbAsS3", "space_group": "Pnma", "property": "Bader charges", "method": {"name": "r²SCAN+rVV10, with Bader's analysis of the density", "program": "our DFT code", "known_error": "In our tests on over 100 crystals, our DFT code's and VASP's mean charges of an element differed by 0.01 e in the median, and by about 0.3 e at most, in perchlorates, where our DFT code's match a calculation with all the electrons."}, "notes": ["Sites are numbered by element in the order of the structure's list, and are given only where an element's atoms differ by 0.05 e or more.", "A Bader charge is not an oxidation state: in a salt it's usually smaller, and in an alloy it also counts how the atoms share the space.", "Our own script averages the atoms' charges, and gives any maximum of the density on a bond between two like atoms of a non-metal or metalloid to those atoms.", "The values leave out spin–orbit coupling.", "The remaining notes are on the crystal's structure and ground state.", "The gap in r²SCAN+rVV10 is typically 20 to 30% too narrow, by our tests."], "structure": {"cell": {"a": 11.289, "b": 3.71, "c": 11.301}, "sites": [["Sb", "4c", 0.175, 0.25, 0.025], ["As", "4c", 0.0451, 0.25, 0.6256], ["S", "4c", 0.1185, 0.25, 0.4399], ["S", "4c", 0.3207, 0.25, 0.196], ["S", "4c", 0.4353, 0.25, 0.6268]], "relaxed_in": "r²SCAN+rVV10", "starting_structure": "a calculated one from the Alexandria database"}, "values": {"mean_charges_e": {"Sb": 1.28, "As": 0.92, "S": -0.73}, "charges_of_unlike_sites_e": {"S1": -0.7, "S2": -0.68, "S3": -0.82}, "mean_basin_volumes_Å3": {"Sb": 22.8, "As": 16.5, "S": 26.3}}, "ground_state": {"method": "r²SCAN+rVV10", "program": "our DFT code", "energy_above_hull_meV_per_atom": 36, "magnetic_order": "none"}, "run_times": {"this_property": ["Our DFT code, r²SCAN+rVV10 single point with Bader charges (20 atoms, 90 k-points): 15 s on 16 vCPUs (AMD EPYC)."]}}